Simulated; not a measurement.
{"formula": "SnP2S6", "space_group": "R3", "property": "relaxed structure and ground state", "method": {"name": "r²SCAN", "program": "VASP 6.6.1", "in_general": "The crystal is relaxed with density functional theory in VASP, a plane-wave PAW code, using r²SCAN, a meta-GGA functional, with spin. DFT starts from a learned potential's guess (PET-MAD or PET-OMat) where that lies near the starting structure, and from the starting structure too where the guess goes far. A few collinear magnetic orders are tried wherever a moment survives, and the relaxation keeps the starting symmetry unless such an order lowers it. All this is at 0 K, for perfectly ordered crystals, without zero-point energy, spin–orbit coupling, a Hubbard U or long-range dispersion forces. VASP gives the energies, forces and stresses, and our own optimiser moves the atoms and the cell, with the stress corrected for the finite cutoff."}, "values": {"volume_Å3_per_atom": 23.96, "density_g_per_cm3": 2.87, "formation_energy_eV_per_atom": -0.36, "cohesive_energy_eV_per_atom": 3.43, "band_gap_eV": 1.56, "least_direct_gap_eV": 1.76, "magnetic_order": "none"}, "structure": {"cell": {"a": 6.068, "c": 20.291}, "sites": [["Sn", "3a", 0, 0, 0], ["P", "3a", 0, 0, 0.2782], ["P", "3a", 0, 0, 0.3877], ["S", "9b", 0.0187, 0.3392, 0.0816], ["S", "9b", 0.0193, 0.6813, 0.9179]], "relaxed_in": "r²SCAN", "starting_structure": "a calculated one from the Materials Project", "before_relaxation": {"space_group": "R3", "cell": {"a": 6.059, "c": 20.255}, "sites": [["Sn", "3a", 0, 0, 0], ["P", "3a", 0, 0, 0.2782], ["P", "3a", 0, 0, 0.3877], ["S", "9b", 0.0183, 0.3397, 0.0816], ["S", "9b", 0.0191, 0.6808, 0.9179]]}}, "notes_on_the_results": {"notes": ["Relaxed SnP₂S₆: space group R3, 9 atoms in the primitive cell, 23.96 Å³ per atom, 2.87 g/cm³", "Neighbours: Sn has 6 S at 2.60 Å [SnS₆ octahedron, angles 83 to 99°]. P1 has 3 S at 2.03 Å and 1 P at 2.22 Å. P2 has 3 S at 2.03 Å and 1 P at 2.22 Å. S1 has 1 P at 2.03 Å and 1 Sn at 2.60 Å (P–S–Sn 104°). S2 has 1 P at 2.03 Å and 1 Sn at 2.60 Å (P–S–Sn 105°).", "The strongest bonds, judged by their lengths, form layers, and the shortest contact between those is S–S at 3.96 Å.", "Formation energy: −0.360 eV per atom, from grey Sn (space group Fd-3m), black P (space group Cmce; measured enthalpies usually start from red P or else from white P, which lies higher) and orthorhombic S₈ (space group Fddd).", "Magnetism: no moments survive from a start with parallel spins.", "Band gap (r²SCAN): 1.56 eV, indirect, from a point near k = (0.68, −0.34, 0.34) to Γ. The least direct gap is 1.76 eV, at a point near k = (0.66, −0.34, 0.08). Here k is in the reciprocal axes of the conventional cell."]}, "run_times": {"this_calculation": ["VASP, r²SCAN single point (9 atoms, 25 k-points, spin-polarised, light settings): 92 s on 4 vCPUs (AMD EPYC).", "The learned potential PET-OMat, finite-difference Hessian to precondition DFT's relaxation, 2 runs (9 atoms): 8 to 11 s each on 4 vCPUs.", "VASP, r²SCAN relaxation (9 atoms, 25 k-points, 4 steps): 4.0 min on 4 vCPUs (AMD EPYC).", "VASP, r²SCAN relaxation (9 atoms, 100 k-points, 3 steps): 2.0 min on 16 vCPUs (Intel Xeon).", "VASP, r²SCAN single point with band energies (9 atoms, 50 k-points, bands at 165 k-points): 10 min on 4 vCPUs (AMD EPYC).", "Together these used 96 vCPU-minutes."]}}